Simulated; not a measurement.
{"title": "Next cycle's ligand exchange, on α-cristobalite SiO₂(101) with 4.9 single silanols per nm²: first HfCl₄ binds at O–H and loses Cl as HCl; then H₂O replaces the grafted group's Cl with OH, releasing HCl (three times); and in this step AlMe₃ monomer binds at the grafted group's O–H and loses Me as CH₄", "sort": "next cycle's ligand exchange", "process": "Steps of this sort occur in a precursor's half-cycle of atomic layer deposition. These molecules and this surface are one of many combinations that were calculated for comparison, and need not be a working process.", "equation": "Hf–O–H* + AlMe₃ → Hf–O–AlMe₂* + CH₄", "notation": "A star marks what is bound to the surface. The atoms before a grafted atom count the surface's hydrogens that its ligands have taken, and it may be bonded to more. Me is methyl. AlMe₃ arrives as a monomer. Such compounds can form dimers or chains, and the energies leave out what it takes to part those.", "surface": "α-cristobalite SiO₂(101) with 4.9 single silanols per nm², carrying the product of O–H* + HfCl₄ → O–HfCl₃* + HCl, and then of O–HfCl₃* + H₂O → O–HfCl₂(OH)* + HCl, and then of O–HfCl₂(OH)* + H₂O → O–HfCl(OH)₂* + HCl, and then of O–HfCl(OH)₂* + H₂O → O–Hf(OH)₃* + HCl. Its Hf atom is bonded to one O and one OH of the face's own", "molecules": ["HfCl₄, hafnium tetrachloride", "H₂O, water", "AlMe₃, trimethylaluminium (TMA)", "CH₄, methane"], "series": [{"series": "on α-cristobalite SiO₂(101) with 4.9 single silanols per nm²: first HfCl₄ binds at O–H and loses Cl as HCl; then H₂O replaces the grafted group's Cl with OH, releasing HCl (three times); and in this step MMe₃ binds at the grafted group's O–H and loses Me as CH₄", "what_changes": "the central atom M", "here": "Al (monomer)"}, {"series": "on α-cristobalite SiO₂(101) with 4.9 single silanols per nm², at a grafted M–OH: AlMe₃ monomer binds at O–H and loses Me as CH₄", "what_changes": "the hydroxide or amide that is grafted beneath", "here": "Hf(OH)₃"}], "method": {"slab": "The slab was cut from the bulk crystal, with two sheets of tetrahedra. Its lowest layers are held at the bulk's places, and their cut bonds are capped with H. Its top was annealed with the learned potential PET-MAD-S 1.6, and r²SCAN+rVV10 then chose among several forms. The cell has r²SCAN+rVV10's own lattice constants. For this record DFT relaxed all but the 40 held atoms of the slab's 118 (HfSi₃₂H₁₈O₆₇), in a periodic cell of 12.86 by 12.86 Å at 99° (1.63 nm²) that is 27.5 Å high.", "dft": "Plane-wave PAW DFT in our DFT code, with a cutoff of 540 eV (around which the plane waves fade out), the Γ point alone, Gaussian smearing of 0.01 eV and a dipole correction. Each gas is one molecule in a box, at the same cutoff. Structures were converged on r²SCAN+rVV10's own forces, to 0.03 eV/Å unless a doubt says otherwise, by our optimiser, in which a learned potential only chooses the next point. Each energy is then a single point with a search for lower electronic states, magnetic ones included. The values in HSE06-D3(BJ), rev-vdW-DF2, RPBE and ωB97M-V are such single points on r²SCAN+rVV10's structures, and not those methods' own minima or saddles. RPBE has no dispersion term, so can put a state that dispersion binds, as it does a large adsorbed molecule, far too high.", "search": "Paths were searched with the potential PET-MAD (PET-MAD-S 1.6, learned from r²SCAN without spin), with D3(BJ) added. From 8 choices of reacting atoms it relaxed 206 poses with the bonds half made, tried to climb from 32 of them to saddles, and drove the bonds from 20 other starts, and found 48 paths, repeats included. The choices were of these sorts: at an OH bonded to one Hf, with that group's own hydrogen; at an OH bonded to one Hf, with the proton of a neighbour, an OH bonded to one Hf. A second learned potential made 181 further searches for saddles and relaxed 200 poses of the adsorbed gas. The path that is given began as the second potential's proposal. 6 of the lowest paths were then tried in DFT. The record gives one that runs downhill from the gas if there is one, and otherwise the lowest, preferring those without side reactions. Each saddle has a negative curvature in DFT, and was followed down on both sides. A lower path, or another reaction altogether, may exist. Any barrier between the gas and the path's start wasn't searched for in DFT.", "zero_point_terms": "They are harmonic, from the vibrations of 16 atoms at and around the reacting bonds, with all the others held. Each is for r²SCAN+rVV10's own states, and needn't suit a method whose value is between others.", "warnings": "The optimiser's points go through the program's interface for dynamics, which can warn of a trajectory's energy whenever the search jumps to an unrelated structure. A real change of electronic state at a given structure shows against its single point, and is then listed as a doubt."}, "known_errors": ["This sort of step missed our check against measurements. Against 4 measured apparent activation energies, of silanes with silica's OH and of water with Al–CH₃, with zero-point terms added, r²SCAN+rVV10 was off by 0.27 eV on average (31% of their mean size), and too low in 2. On the same structures the error was 0.26 eV (30%) in HSE06-D3(BJ), 0.28 eV (33%) in rev-vdW-DF2, 0.48 eV (56%) in RPBE. Of 5 differences over 0.3 eV between those cases, r²SCAN+rVV10 had the right sign in 3, and was off by 0.45 eV (55%) on average. One reference was measured in supercritical CO₂, and one is our slope through two measured rates. No barrier of a metal precursor, or on a nitride, was checked. As a rough test of energies, one molecule's ligand exchanges in r²SCAN+rVV10 released this share of a whole cycle's measured heat, which includes the film's condensation: 72% for Al₂O₃.", "In 97 random steps of this kind, searched with one potential, a second search with twice the tries found a path more than 0.1 eV lower, or one with no barrier, in 16, where barriers averaged 0.9 eV. Three slower ones hadn't ended, and neither search can find a mechanism that wasn't among its routes.", "On our structures, mostly of non-metals, VASP's single points repeated 133 of r²SCAN+rVV10's barriers to 0.008 eV on average (1% of their mean size), and 159 reaction energies to 0.012 eV (1%). A finer k-mesh moved such values by under 0.01 eV on average (under 1%), and by 0.17 eV at most.", "Energies are electronic ones, extrapolated to no smearing, with no zero-point, thermal or entropy terms and no spin–orbit coupling. They hold for this slab and coverage, and the slab's size wasn't varied for this case."], "reacting_bonds": {"site_and_mechanism": "at an OH bonded to one Hf, with that group's own hydrogen", "bonds_to_form": ["H113–C124", "Al119–O111"], "bonds_to_break": ["O111–H113", "Al119–C124"]}, "outcome": "Two saddles were found on the path.", "values": [{"quantity": "barrier", "definition": "The energy of saddle 2 less that of the path's start. It's the path's largest rise from a minimum to a later saddle. In RPBE, another of the path's saddles or minima gives a larger value, which is the one given.", "eV": {"r²SCAN+rVV10": 0.69, "HSE06-D3(BJ)": 0.67, "rev-vdW-DF2": 0.62, "RPBE": 0.7, "ωB97M-V": 0.78}, "agreement": "The slab's 4 methods with dispersion span 0.16 eV, or 23% of r²SCAN+rVV10's value.", "zero_point_term_to_add_eV": {"r²SCAN+rVV10": -0.12}}, {"quantity": "saddle's energy from the gas", "definition": "The energy of saddle 2 less that of the reactants apart. It's negative where the saddle lies below the gas's level. In RPBE, another of the path's saddles or minima gives a larger value, which is the one given.", "eV": {"r²SCAN+rVV10": -0.93, "HSE06-D3(BJ)": -0.85, "rev-vdW-DF2": -0.72, "RPBE": 0.22, "ωB97M-V": -0.79}, "agreement": "The slab's 4 methods with dispersion agree on the sign, and span 0.21 eV, or 23% of r²SCAN+rVV10's value. RPBE, without dispersion, has the opposite sign to r²SCAN+rVV10.", "zero_point_term_to_add_eV": {"r²SCAN+rVV10": -0.02}}, {"quantity": "reverse barrier", "definition": "The energy of saddle 2 less that of the path's end. It's the largest such rise on the way back from the path's end. In RPBE, another of the path's saddles or minima gives a larger value, which is the one given.", "eV": {"r²SCAN+rVV10": 1.44, "HSE06-D3(BJ)": 1.46, "rev-vdW-DF2": 1.44, "RPBE": 1.68, "ωB97M-V": 1.52}, "agreement": "The slab's 4 methods with dispersion span 0.08 eV, or 6% of r²SCAN+rVV10's value.", "zero_point_term_to_add_eV": {"r²SCAN+rVV10": -0.1}}, {"quantity": "adsorption energy", "definition": "The energy of the path's start less that of the reactants apart. It's negative where the gas binds, before it reacts. Only places near the reacting sites were searched.", "eV": {"r²SCAN+rVV10": -1.62, "HSE06-D3(BJ)": -1.52, "rev-vdW-DF2": -1.34, "RPBE": -0.48, "ωB97M-V": -1.57}, "agreement": "The slab's 4 methods with dispersion agree on the sign, and span 0.28 eV, or 17% of r²SCAN+rVV10's value. RPBE, without dispersion, has the same sign as r²SCAN+rVV10.", "zero_point_term_to_add_eV": {"r²SCAN+rVV10": 0.1}}, {"quantity": "reaction energy", "definition": "The energy of the products apart less that of the reactants apart. It's negative where the step releases energy. The surface after was relaxed from this path's end, and may not be in its lowest form.", "eV": {"r²SCAN+rVV10": -2.23, "HSE06-D3(BJ)": -2.19, "rev-vdW-DF2": -2.08, "RPBE": -1.58, "ωB97M-V": -2.18}, "agreement": "The slab's 4 methods with dispersion agree on the sign, and span 0.15 eV, or 7% of r²SCAN+rVV10's value. RPBE, without dispersion, has the same sign as r²SCAN+rVV10.", "zero_point_term_to_add_eV": {"r²SCAN+rVV10": 0.05}}, {"quantity": "reaction energy to the lowest product found"}, {"quantity": "reaction energy before anything leaves", "definition": "The energy of the path's end less that of the reactants apart.", "eV": {"r²SCAN+rVV10": -2.37, "HSE06-D3(BJ)": -2.32, "rev-vdW-DF2": -2.17, "RPBE": -1.46, "ωB97M-V": -2.31}, "agreement": "The slab's 4 methods with dispersion agree on the sign, and span 0.20 eV, or 8% of r²SCAN+rVV10's value. RPBE, without dispersion, has the same sign as r²SCAN+rVV10.", "zero_point_term_to_add_eV": {"r²SCAN+rVV10": 0.08}}, {"quantity": "desorption energy of what leaves", "definition": "The energy of the products apart less that of the path's end. It includes the surface's relaxation afterwards, and no barrier to it was searched for.", "eV": {"r²SCAN+rVV10": 0.15, "HSE06-D3(BJ)": 0.13, "rev-vdW-DF2": 0.09, "RPBE": -0.12, "ωB97M-V": 0.13}, "agreement": "The slab's 4 methods with dispersion agree on the sign, and span 0.06 eV, or 40% of r²SCAN+rVV10's value. RPBE, without dispersion, has the opposite sign to r²SCAN+rVV10.", "zero_point_term_to_add_eV": {"r²SCAN+rVV10": -0.03}}], "rate_constants": {"about": "log₁₀ of rates in s⁻¹ over one saddle at one site, by harmonic transition-state theory. Each takes its method's energies, and r²SCAN+rVV10's quantum vibrations of the atoms that the zero-point terms cover, with those under 50 cm⁻¹ raised to that. The spread is that of the methods with dispersion. It isn't the whole error, since tunnelling, other paths, anharmonic motion and the other atoms' entropy are left out. None is given where a barrier is too low for the theory, or from a molecule that the method binds by under 3kT. They haven't been checked against measurements, and aren't rates of growth or etching.", "tables": [{"of": "From the gas over saddle 2. It's for a free site and an ideal gas at 1 Torr, and holds while adsorbed molecules mostly desorb again. None is given where they would mostly fill the site. In RPBE another saddle or minimum gives a larger rise, so there the step is probably slower.", "rates": [{"celsius": 400, "log10_per_second": {"r²SCAN+rVV10": null, "HSE06-D3(BJ)": null, "rev-vdW-DF2": 4.6, "RPBE": -1.8, "ωB97M-V": null}}]}, {"of": "From the path's start over saddle 2. The molecule can desorb instead, so this doesn't rank gases by how readily they react. In RPBE another saddle or minimum gives a larger rise, so there the step is probably slower.", "rates": [{"celsius": 100, "log10_per_second": {"r²SCAN+rVV10": 4.8, "HSE06-D3(BJ)": 5.1, "rev-vdW-DF2": 5.9, "RPBE": 5.8, "ωB97M-V": 3.7}, "spread_in_decades": 2.2}, {"celsius": 200, "log10_per_second": {"r²SCAN+rVV10": 6.5, "HSE06-D3(BJ)": 6.7, "rev-vdW-DF2": 7.3, "RPBE": 7.3, "ωB97M-V": 5.6}, "spread_in_decades": 1.7}, {"celsius": 300, "log10_per_second": {"r²SCAN+rVV10": 7.6, "HSE06-D3(BJ)": 7.8, "rev-vdW-DF2": 8.3, "RPBE": 8.2, "ωB97M-V": 6.9}, "spread_in_decades": 1.4}, {"celsius": 400, "log10_per_second": {"r²SCAN+rVV10": 8.4, "HSE06-D3(BJ)": 8.6, "rev-vdW-DF2": 9.0, "RPBE": 8.9, "ωB97M-V": 7.8}, "spread_in_decades": 1.2}]}, {"of": "Backwards from the path's end over saddle 2. The molecule can desorb instead, so this doesn't rank gases by how readily they react. In RPBE another saddle or minimum gives a larger rise, so there the step is probably slower.", "rates": [{"celsius": 100, "log10_per_second": {"r²SCAN+rVV10": -7.1, "HSE06-D3(BJ)": -7.4, "rev-vdW-DF2": null, "RPBE": null, "ωB97M-V": -8.1}}]}]}, "notes": ["Where two minima follow each other on the path, the saddle between them wasn't located. They can differ in conformation or in bonding.", "In the search for the lowest product the protons around the graft could move. So its bridging O usually keeps an H, with a neighbouring group having lost one instead, and the graft can gain a further bond to the surface. The equation shows neither."], "states": {"about": "All of these are r²SCAN+rVV10's, unless a key names another method. An atom's number is its place in the cell, and a bonded neighbour is any atom within about 1.3 times the sum of the covalent radii, which at a saddle can be a mere contact. Energies count from the surface before the step, with any arriving gas far away. An imaginary wavenumber is from DFT's curvature along a direction that the optimiser's model gave, so its size is a lower limit. Stiff vibrations are the harmonic ones above 1300 cm⁻¹, of the atoms around the reacting bonds alone. A slab's gap and edges are those of the whole thin slab at its k-points, surface states and underside included, so they aren't the material's own. Where a molecule has no bound empty level, its LUMO is a state of its box. The dipole is the whole cell's, and is positive where its positive end is on top.", "in_order": [{"state": "the surface before the step", "is": "a minimum", "lengths_Å": {"O111–H113": 0.96}, "stiff_vibrations_per_cm": [3837], "bonded_neighbours_Å": {"O111": "H113 0.96, Hf110 2.03", "H113": "O111 0.96"}, "bader_charges_e": {"O111": -1.27, "H113": 0.59}, "gap_eV": {"r²SCAN+rVV10": 6.48, "HSE06-D3(BJ)": 7.47}, "band_edges_from_the_vacuum_eV": {"r²SCAN+rVV10": {"highest_filled": -7.73, "lowest_empty": -1.25}, "HSE06-D3(BJ)": {"highest_filled": -8.62, "lowest_empty": -1.15}}, "dipole_e_Å": 0.34}, {"state": "the arriving gas", "is": "a molecule of AlC₃H₉", "lengths_Å": {"Al119–C124": 1.95}, "bonded_neighbours_Å": {"Al119": "C120 1.95, C124 1.95, C128 1.95", "C124": "H125 1.09, H126 1.09, H127 1.10, Al119 1.95"}, "bader_charges_e": {"Al119": 2.35, "C124": -0.75}, "homo_lumo_gap_eV": {"r²SCAN+rVV10": 5.74, "HSE06-D3(BJ)": 6.39}}, {"state": "the path's start", "is": "a minimum", "energy_eV": -1.62, "lengths_Å": {"H113–C124": 3.8, "Al119–O111": 1.84, "O111–H113": 0.97, "Al119–C124": 2.06}, "bonded_neighbours_Å": {"O111": "H113 0.97, Al119 1.84, Hf110 2.10", "H113": "O111 0.97", "Al119": "O111 1.84, C120 1.95, C128 1.99, C124 2.06", "C124": "H126 1.09, H125 1.10, H127 1.10, Al119 2.06, Hf110 2.55"}, "bader_charges_e": {"O111": -1.44, "H113": 0.64, "Al119": 2.44, "C124": -0.78, "sum over the atoms from the gas": 0.12}, "gap_eV": {"r²SCAN+rVV10": 4.84, "HSE06-D3(BJ)": 5.67}, "dipole_e_Å": -0.1, "other_bonds_since_the_reactants": "Hf110–C124 formed"}, {"state": "saddle 1", "is": "a saddle", "energy_eV": -1.2, "lengths_Å": {"H113–C124": 3.84, "Al119–O111": 1.79, "O111–H113": 0.97, "Al119–C124": 2.75}, "angles_deg": {"O111–H113–C124": 12, "Al119–C124–H113": 40, "H113–O111–Al119": 125, "C124–Al119–O111": 76}, "imaginary_wavenumber_per_cm": 70, "bonded_neighbours_Å": {"O111": "H113 0.97, Al119 1.79, Hf110 2.17", "H113": "O111 0.97", "Al119": "O111 1.79, O97 2.10, C120 1.95, C128 1.99", "C124": "H126 1.10, H127 1.10, H125 1.10, Hf110 2.30"}, "bader_charges_e": {"O111": -1.44, "H113": 0.61, "Al119": 2.46, "C124": -0.57}, "gap_eV": {"r²SCAN+rVV10": 4.45, "HSE06-D3(BJ)": 5.29}, "dipole_e_Å": -0.43, "other_bonds_since_the_reactants": "O97–Al119 and Hf110–C124 formed"}, {"state": "intermediate 1", "is": "a minimum", "energy_eV": -1.43, "lengths_Å": {"H113–C124": 3.98, "Al119–O111": 1.8, "O111–H113": 0.97, "Al119–C124": 3.87}, "other_bonds_since_the_reactants": "O97–Al119 and Hf110–C124 formed"}, {"state": "intermediate 2", "is": "a minimum", "energy_eV": -1.14, "lengths_Å": {"H113–C124": 2.22, "Al119–O111": 1.82, "O111–H113": 0.97, "Al119–C124": 4.48}, "other_bonds_since_the_reactants": "O97–Al119 and Hf110–C124 formed"}, {"state": "saddle 2", "is": "a saddle", "energy_eV": -0.93, "lengths_Å": {"H113–C124": 1.53, "Al119–O111": 1.78, "O111–H113": 1.15, "Al119–C124": 4.01}, "angles_deg": {"O111–H113–C124": 160, "Al119–C124–H113": 11, "H113–O111–Al119": 118, "C124–Al119–O111": 30}, "imaginary_wavenumber_per_cm": 880, "bonded_neighbours_Å": {"O111": "H113 1.15, Al119 1.78, Hf110 2.08", "H113": "O111 1.15, Hf110 2.07", "Al119": "O111 1.78, O97 1.98, C120 1.95, C128 1.95", "C124": "H126 1.10, H127 1.10, H125 1.10, Hf110 2.48"}, "bader_charges_e": {"O111": -1.45, "H113": 0.49, "Al119": 2.46, "C124": -0.5}, "gap_eV": {"r²SCAN+rVV10": 4.58, "HSE06-D3(BJ)": 5.4}, "dipole_e_Å": -0.07, "other_bonds_since_the_reactants": "O97–Al119 and Hf110–C124 formed"}, {"state": "the path's end", "is": "a minimum", "energy_eV": -2.37, "lengths_Å": {"H113–C124": 1.09, "Al119–O111": 1.76, "O111–H113": 2.58, "Al119–C124": 4.58}, "bonded_neighbours_Å": {"O111": "Al119 1.76, Hf110 1.95", "H113": "C124 1.09", "Al119": "O111 1.76, O97 2.01, C120 1.95, C128 1.96", "C124": "H127 1.09, H126 1.09, H113 1.09, H125 1.09"}, "bader_charges_e": {"O111": -1.49, "H113": 0.01, "Al119": 2.46, "C124": -0.02}, "gap_eV": {"r²SCAN+rVV10": 4.61, "HSE06-D3(BJ)": 5.46}, "dipole_e_Å": -0.08, "other_bonds_since_the_reactants": "O97–Al119 formed"}, {"state": "the surface after the step", "is": "a minimum", "lengths_Å": {"Al119–O111": 1.76}, "bonded_neighbours_Å": {"O111": "Al119 1.76, Hf110 1.95", "Al119": "O111 1.76, O97 2.02, C120 1.95, C128 1.96"}, "bader_charges_e": {"O111": -1.49, "Al119": 2.46}, "gap_eV": {"r²SCAN+rVV10": 4.58, "HSE06-D3(BJ)": 5.42}, "band_edges_from_the_vacuum_eV": {"r²SCAN+rVV10": {"highest_filled": -6.26, "lowest_empty": -1.68}, "HSE06-D3(BJ)": {"highest_filled": -6.89, "lowest_empty": -1.47}}, "dipole_e_Å": -0.15, "other_bonds_since_the_reactants": "O97–Al119 formed"}, {"state": "the leaving gas", "is": "a molecule of CH₄", "lengths_Å": {"H113–C124": 1.09}, "bonded_neighbours_Å": {"H113": "C124 1.09", "C124": "H127 1.09, H113 1.09, H125 1.09, H126 1.09"}, "bader_charges_e": {"H113": 0.0, "C124": 0.02}, "homo_lumo_gap_eV": {"r²SCAN+rVV10": 9.74, "HSE06-D3(BJ)": 10.18}}]}, "structures": {"about": "Positions in Å of the reacting groups and the atoms that hold them, with the vacuum along +z. The slab is periodic in its plane, so two bonded atoms may be printed a cell apart. The minima and saddles are r²SCAN+rVV10's.", "the path's start": "O97 5.00 8.07 13.88; Hf110 2.58 11.55 15.52; O111 3.49 9.65 15.63; H113 3.76 9.07 14.90; Al119 4.70 9.89 16.99; C120 4.38 8.68 18.48; H121 4.51 7.64 18.19; H122 3.37 8.78 18.88; H123 5.07 8.86 19.32; C124 4.24 11.85 17.44; H125 3.31 12.29 17.83; H126 4.80 12.64 16.95; H127 4.80 11.66 18.37; C128 6.54 9.94 16.24; H129 6.96 8.93 16.21; H130 6.80 10.36 15.25; H131 7.17 10.49 16.94", "saddle 1": "O97 5.36 7.97 13.95; Hf110 2.38 11.41 15.57; O111 3.22 9.54 14.86; H113 2.94 9.32 13.97; Al119 4.68 8.93 15.69; C120 4.38 7.38 16.82; H121 3.59 6.75 16.40; H122 4.08 7.63 17.84; H123 5.27 6.76 16.89; C124 3.83 10.99 17.30; H125 3.06 11.30 18.03; H126 4.62 11.75 17.35; H127 4.25 10.09 17.76; C128 6.39 9.95 15.79; H129 7.13 9.22 16.16; H130 6.84 10.33 14.87; H131 6.40 10.75 16.53", "saddle 2": "O97 4.85 8.21 13.78; Hf110 2.57 11.27 15.61; O111 3.58 9.46 15.79; H113 4.15 10.22 16.45; Al119 4.25 7.82 15.62; C120 2.98 6.36 15.43; H121 1.97 6.69 15.15; H122 2.88 5.81 16.38; H123 3.29 5.62 14.68; C124 4.46 11.51 17.19; H125 3.79 11.94 17.94; H126 5.09 12.33 16.84; H127 5.13 10.86 17.77; C128 5.93 7.61 16.59; H129 6.44 6.69 16.30; H130 6.63 8.43 16.41; H131 5.78 7.55 17.68", "the path's end": "O97 4.75 8.15 13.68; Hf110 2.61 11.24 15.47; O111 3.81 9.70 15.57; H113 4.93 10.99 17.50; Al119 4.39 8.05 15.65; C120 3.06 6.63 15.80; H121 2.10 6.89 15.34; H122 2.84 6.38 16.85; H123 3.40 5.70 15.33; C124 4.99 12.00 17.88; H125 3.99 12.42 18.01; H126 5.56 12.62 17.20; H127 5.48 11.98 18.85; C128 6.20 7.83 16.38; H129 6.70 6.97 15.92; H130 6.83 8.71 16.22; H131 6.20 7.64 17.46"}, "run_times": ["search for the lowest product with the learned potential PET-MAD and D3(BJ), 5 runs (117 to 131 atoms): 284 to 749 s each on 16 vCPUs (AMD EPYC, Intel Xeon).", "first guesses at the step's saddles with the learned potential PET-MAD and D3(BJ), 5 runs (117 to 131 atoms): 249 to 491 s each on 16 vCPUs (AMD EPYC, Intel Xeon).", "relaxations with a learned potential, and not DFT, 6 runs (115 to 131 atoms): 28 to 66 s each on one shared H100.", "checks of the proposed structures with the learned potential PET-MAD and D3(BJ), 6 runs (117 to 131 atoms): 30 to 547 s each on 8 vCPUs (AMD EPYC, Intel Xeon).", "r²SCAN+rVV10 relaxation in our DFT code, with the learned potential PET-MAD choosing the steps, 31 runs (112 to 131 atoms): 25 to 388 s each on 16 vCPUs (AMD EPYC, Intel Xeon).", "r²SCAN+rVV10 single point in our DFT code, with a search for lower electronic states, 37 runs (112 to 131 atoms): 40 to 193 s each on 16 vCPUs (AMD EPYC, Intel Xeon).", "r²SCAN+rVV10 relaxation of a molecule in our DFT code, with the learned potential PET-MAD choosing the steps, 5 runs (3 to 13 atoms): 12 to 31 s each on 8 vCPUs (AMD EPYC, Intel Xeon).", "r²SCAN+rVV10 single point of a molecule in our DFT code, with a search for lower electronic states, 5 runs (3 to 13 atoms): 15 to 35 s each on 8 vCPUs (AMD EPYC, Intel Xeon).", "search for the step's paths with the learned potential PET-MAD and D3(BJ) (131 atoms): 4,912 s on 16 vCPUs (AMD EPYC).", "searches for saddles and their ends with a learned potential, and not DFT, 3 runs (131 atoms): 47 to 173 s each on one shared H100.", "turning groups about their bonds, with no energies: 3 s on 4 vCPUs (AMD EPYC).", "r²SCAN+rVV10 search for saddles and their ends in our DFT code, with the learned potential PET-MAD choosing the steps (131 atoms): 3,132 s on 16 vCPUs (AMD EPYC).", "relaxations with the learned potential PET-MAD and D3(BJ), 2 runs (126 atoms): 91 to 207 s each on 16 vCPUs (AMD EPYC).", "rev-vdW-DF2 single point in our DFT code, with a search for lower electronic states, 2 runs (118 to 126 atoms): 55 to 90 s each on 16 vCPUs (AMD EPYC, Intel Xeon).", "RPBE single point in our DFT code, with a search for lower electronic states, 2 runs (118 to 126 atoms): 33 to 71 s each on 16 vCPUs (AMD EPYC, Intel Xeon).", "HSE06-D3(BJ) single point in our DFT code, with a search for lower electronic states (126 atoms): 17 s on one H100.", "ωB97M-V single point in our DFT code, with a search for lower electronic states (126 atoms): 32 s on one H100.", "rev-vdW-DF2 single point of a molecule in our DFT code, with a search for lower electronic states, 2 runs (5 to 13 atoms): 18 to 19 s each on 8 vCPUs (AMD EPYC).", "RPBE single point of a molecule in our DFT code, with a search for lower electronic states, 2 runs (5 to 13 atoms): 9 to 10 s each on 8 vCPUs (AMD EPYC).", "HSE06-D3(BJ) single point of a molecule in our DFT code, with a search for lower electronic states, 2 runs (5 to 13 atoms): 17 to 23 s each on 8 vCPUs (AMD EPYC).", "ωB97M-V single point of a molecule in our DFT code, with a search for lower electronic states, 2 runs (5 to 13 atoms): 50 to 65 s each on 8 vCPUs (AMD EPYC).", "HSE06-D3(BJ) single point in our DFT code, with a search for lower electronic states (118 atoms): 17 s on one H200.", "ωB97M-V single point in our DFT code, with a search for lower electronic states (118 atoms): 29 s on one H200.", "rev-vdW-DF2 single points on 5 structures in our DFT code, with a search for lower electronic states (131 atoms): 383 s on 16 vCPUs (AMD EPYC).", "RPBE single points on 5 structures in our DFT code, with a search for lower electronic states (131 atoms): 256 s on 16 vCPUs (AMD EPYC).", "HSE06-D3(BJ) single points on 5 structures in our DFT code, with a search for lower electronic states (131 atoms): 85 s on one H200.", "ωB97M-V single points on 5 structures in our DFT code, with a search for lower electronic states (131 atoms): 194 s on one H200.", "r²SCAN+rVV10 force constants by finite differences in our DFT code, 6 runs (118 to 131 atoms): 254 to 1,438 s each on 16 vCPUs (AMD EPYC).", "r²SCAN+rVV10 force constants by finite differences in our DFT code, 2 runs (5 to 13 atoms): 90 to 294 s each on 8 vCPUs (AMD EPYC)."]}